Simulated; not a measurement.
{"formula": "MnMo2O8", "space_group": "P-1", "property": "band gap", "method": {"name": "HSE06, without phonons or spin–orbit coupling", "program": "dft", "known_error": "In our tests on 44 magnetic insulators of 3d metals, HSE06 missed the measured gap, mostly an edge of absorption, by 0.7 eV on average, and was usually too wide."}, "notes": ["Whether the gap is direct is judged in the zone of the magnetic cell, which is twice as large as the crystal's primitive cell and folds its bands.", "Excitations within a partly filled d shell can absorb light far below this gap.", "The remaining notes are on the crystal's structure and ground state.", "r²SCAN+U+rVV10 can choose the wrong magnetic order, or give one to a crystal that really has none."], "caution": "The crystal's structure or ground state is in some doubt; see the notes after the results.", "values": {"band_gap_eV": 3.34, "gap_type": "indirect", "least_direct_gap_eV": 3.38, "sizes_of_the_largest_moments_within_atomic_spheres_μB": {"Mn": 2.6}}, "structure": {"cell": {"a": 4.739, "b": 5.024, "c": 6.63, "alpha": 65.93, "beta": 79.1, "gamma": 74.49}, "sites": [["Mn", "1a", 0, 0, 0], ["Mo", "2i", 0.2578, 0.3412, 0.1964], ["O", "2i", 0.0992, 0.3744, 0.8436], ["O", "2i", 0.1226, 0.0129, 0.2515], ["O", "2i", 0.3549, 0.3028, 0.4373], ["O", "2i", 0.3666, 0.7486, 0.9703]], "relaxed_in": "r²SCAN+U+rVV10 (U = 1.7 eV on Mn and 2.7 eV on Mo)", "starting_structure": "a calculated one from the Alexandria database"}, "ground_state": {"method": "r²SCAN+U+rVV10", "program": "dft", "energy_above_hull_meV_per_atom": 68, "band_gap_eV": 2.27, "magnetic_order": "antiferromagnetic", "kind_of_order_is_decided_in_this_method": false}, "notes_on_the_results": {"notes": ["The remaining notes are on the crystal's structure and ground state.", "The magnetic order is undecided, since the lowest states are too close to rank with confidence.", "The gap depends on the order: in r²SCAN+U+rVV10 and on the same k-points, another state, with a net moment of 3.0 μB per formula unit, has a gap that is 0.11 eV narrower."]}, "run_times": {"this_property": ["HSE06 single point with band energies (22 atoms, 36 k-points, bands at 7 k-points, spin-polarised): 67 s on 16 vCPUs (AMD EPYC)."]}}